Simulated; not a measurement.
{"formula": "Ni4Zn5", "space_group": "I4/mmm", "property": "optical response and colour of a metal", "method": {"name": "r²SCAN", "program": "dft", "known_error": "In our tests on 21 metals, its reflectance near 633 nm missed the measured one by 4 percentage points in the median, but by 19 to 28 in copper, TiN and AuAl₂, and in an earlier test by 38 in VN."}, "notes": ["The spectrum is that of independent particles, without local fields or spin–orbit coupling. The free electrons' damping isn't calculated, but taken as 0.1 eV. The transitions between bands are smeared by 0.1 eV, and their lifetimes, which would smooth peaks and dips, are left out.", "A reflectance is a flat surface's at normal incidence, and the colour is that of its mirror reflection in daylight. They and ε are means over polarisations. The film is free-standing and has that mean ε, and the sunlight is AM1.5G. The sphere is far smaller than the wavelength, and a value for a range is a mean over photon energy. The dip is the lowest clear local minimum from 390 to 750 nm, and its place is only rough.", "The lowest plasmon is taken as the first energy at which ε₁ rises through zero with an ε₂ under 2, or under 5 if that zero is sharp. The strongest peak of energy loss can lie far higher. Over 8 eV ε₁ often grazes zero, so the plasmon can be many eV wide, and another zero could have counted. Its energy hasn't been tested against measurement."], "structure": {"cell": {"a": 7.6, "c": 3.697}, "sites": [["Ni", "8i", 0.3363, 0, 0], ["Zn", "2a", 0, 0, 0], ["Zn", "8h", 0.3287, 0.3287, 0]], "relaxed_in": "r²SCAN", "starting_structure": "a calculated one from the Alexandria database"}, "values": {"unscreened_plasma_energy_of_free_electrons_eV": 4.95, "least_unscreened_plasma_energy_over_polarisations_eV": 4.62, "polarisation_of_plasmon_and_onset": "along c", "lowest_plasmon_eV": 13.33, "interband_onset_eV": null, "reflectance_percent": {"450 nm": 44, "550 nm": 52, "633 nm": 56, "650 nm": 57}, "permittivity_at_633_nm": {"ε1": -4.9, "ε2": 14}, "dip_in_reflectance": {"wavelength_nm": 400, "reflectance_percent": 43}, "interband_ε2": {"0.5 eV": 98, "0.75 eV": 44, "1 eV": 26, "1.25 eV": 20, "1.5 eV": 17, "2 eV": 14, "3 eV": 11, "5 eV": 9.3}, "plasmonic_quality_−ε1/ε2_at_633_nm": 0.34, "colour_CIELAB": {"L*": 77, "a*": 0, "b*": 7, "C*": 7}, "sunlight_absorbed_by_an_opaque_piece_percent": 36, "daylight_through_a_10_nm_film_percent": 31, "width_of_hyperbolic_range_eV": 0.0, "absorption_of_a_small_sphere_in_water_um2_per_um3": {"400 to 700 nm": 19, "700 to 1350 nm": 5.6}, "mean_interband_ε2_from_800_to_2500_nm": 35}, "ground_state": {"method": "r²SCAN", "program": "dft", "energy_above_hull_meV_per_atom": 88, "magnetic_order": "none"}, "notes_on_the_results": {"notes": ["The free electrons' plasma energy is 4.95 eV (4.6 across c and 5.6 along c). The plasmon is given for light polarised along c, where the crystal conducts best. That polarisation's ε₁ first rises through zero at 2.20 eV, but with an ε₂ of 12 that is too damped to count as a plasmon. The lowest zero that is sharp, or has little loss, is the plasmon at 13.33 eV.", "Up to 8 eV, the mean ε₂ of the transitions between bands has local peaks of 16 at 3.8 eV and 10 at 5.1 eV. For light polarised along c, the ε₂ of the transitions between bands is already over 1 at 0.3 eV, the lowest energy that is looked at, so no onset is given. A clear window, in which it stays under 1 just above the plasmon, is looked for only where the plasmon lies under 5 eV.", "At 633 nm, by axis, ε is −6.3 + 16i across c and −2.0 + 12i along c. Depending on the polarisation, it reflects 59% across c and 49% along c, a contrast of 11 points by the unrounded values.", "Between 0.5 and 5 eV, a small sphere of it in water absorbs with its most prominent peak at 4.58 eV, where its cross-section for each volume is 65 μm² per μm³ and ε is −3.4 + 7.3i for the polarisation that absorbs most. The sphere's plasmon needs ε₁ near −3.5 and a small ε₂.", "From 2.45 eV to 3.04 eV, ε₁ is negative for one polarisation and positive for another, and that is the widest of several such stretches. But to count as hyperbolic it has to be larger in size than ε₂ in both, and no such range is 0.05 eV wide. Within that stretch it comes nearest at 2.67 eV, where ε is −2.5 + 12i across c and 2.0 + 9.7i along c."]}, "run_times": {"this_property": ["r²SCAN single point with independent-particle optics (9 atoms, 648 k-points, 123 bands, k·p interpolation between the k-points): 87 s on 4 vCPUs (AMD EPYC)."]}}